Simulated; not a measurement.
{"material": "amorphous SiO₂/largely crystalline HfO₂ with an oxide layer of 75% Ba and 25% W", "family": "dipole layers between amorphous silica and largely crystalline hafnia", "design": {"dopant": "W", "codopant": "Ba", "share": 75}, "added_cations_1e14_per_cm2": {"Ba": 5.44, "W": 1.81}, "method": "Learned potentials made this structure. NEP89 quenched the two films, and PET-MAD relaxed them, and then, with every mass set to 25 u, melted the middle of the stack at 5000 K, held it at 3200 K for 4.5 ps, cooled it to 1400 K in 9 ps and then to 100 K, and relaxed it. r²SCAN at 500 eV (PAW, Γ point, dipole correction) then relaxed it for up to 12 steps, towards 0.12 eV/Å. Atoms tagged 0 stayed where the potentials put them, and those tagged 2 moved as one body. The undoped stacks' and crystalline oxides' values were calculated beforehand in the DFT code, with the same PAW files. A threshold shift is the vacuum step of a blank, which is the same stack with a layer of HfO₂, less this stack's.", "check_against_measurements": "This method missed its check: for six elements, differences between mean shifts were 0.32 V off, where 0.25 was allowed and predicting no change gives 0.44. That supports a large change's direction, and not its size. The other quantities are unchecked. No measured shift was compared for Ba. No measured shift was compared for W.", "limits": "There is no silicon channel, gate metal or fixed charge, and the layer was put at the interface by hand. The potentials have no explicit long-range electrostatics. PET-MAD's energies favour large dipoles more than r²SCAN's do, so it probably exaggerates differences between layers. The slab's free faces can set its gap. The melt's height is fixed by an assumed volume for each oxide, which the added thickness mostly repeats.", "note": "This is one small glass. Its step scatters from glass to glass by 0.6 to 1.2 V, depending on the layer, so only the mean of many is a prediction. A state's shares are as the DFT code divides it among the atoms, and another division would give other shares.", "zero_of_the_shifts": "The blank only adds HfO₂ to HfO₂, which should shift nothing, yet its vacuum step lies 0.26 ± 0.05 V from that of the stack with no layer, for an unknown cause. So the zero of these shifts is unsure by about that much, and those from the blank were mostly more negative than the measured ones.", "threshold_shift_of_all_cells_V": {"mean": -1.109, "standard_error": 0.077, "cells": 126, "mean_from_the_stack_with_no_layer": -0.844}, "r2SCAN": {"vacuum_step_hafnia_less_silica_eV": -0.282, "slab_gap_eV": 3.549, "highest_filled_state_shares": {"Si": 0.0, "O": 0.95, "Hf": 0.03, "Ba": 0.01, "W": 0.0}, "lowest_empty_state_shares": {"Si": 0.0, "O": 0.41, "Hf": 0.07, "Ba": 0.02, "W": 0.5}, "threshold_shift_V": -1.81, "largest_force_left_eV_per_angstrom": 0.072, "dopants": {"Ba": {"effective_coordination_number": 5.43, "oxygen_bond_angstrom": 2.728, "share_of_its_oxygens_on_Si": 0.56, "share_of_its_oxygens_on_Hf": 0.44}, "W": {"effective_coordination_number": 3.99, "oxygen_bond_angstrom": 1.777, "share_of_its_oxygens_on_Si": 0.0, "share_of_its_oxygens_on_Hf": 0.62}}, "Si_O_Si_bridges": 43, "oxygens_on_one_Si": 10, "O_O_bonds": 0}, "structure_from_the_learned_potentials": {"cell_angstrom": [10.5, 10.5, 30.0], "elements": "Si O Si Si Si O O O O Si O O Si O O O O O Si O O Si O O Si Si O Si O Si O O O O Si O O Si O Si O O O Si Si O Si Si Si O Si O O O Si O O O O O O O O Si O O O O O Si O O O Hf Hf Hf Hf Hf Hf O Hf O Hf O O O O O Hf Hf O O O O Hf O O O Hf O O O O O Hf O O O O Hf Hf Hf Hf O O O O O O O O Hf O Hf O O O Hf O O O O Hf O O O O Hf O Hf O O Hf O O O O O Ba O W O W O O Ba Ba O Ba O O Ba Ba O", "tags": "11110110001110111110001100100110001001000111100100111100011001000011011112122121111121212221122221111212121121221211221111211221112211222222122211111111111111111111", "positions_angstrom": [[9.289, 1.304, 13.92], [8.667, 1.911, 12.514], [7.738, 8.605, 11.408], [2.677, 7.892, 9.32], [8.864, 7.868, 6.359], [0.287, 3.712, 12.306], [2.297, 7.68, 10.902], [5.533, 2.681, 6.696], [7.373, 4.471, 6.056], [2.384, 2.802, 8.912], [2.587, 1.328, 13.804], [9.228, 3.979, 10.305], [4.609, 4.623, 11.702], [10.433, 10.126, 8.587], [4.776, 0.341, 10.883], [8.77, 1.217, 9.82], [9.01, 8.183, 10.393], [3.352, 9.358, 9.31], [7.91, 7.491, 9.38], [9.747, 3.645, 5.407], [7.304, 3.575, 8.5], [9.928, 2.061, 5.787], [5.7, 4.838, 12.803], [8.398, 0.21, 14.657], [4.35, 5.27, 8.816], [6.373, 3.944, 7.207], [7.767, 7.746, 12.725], [0.784, 9.171, 7.575], [3.167, 4.187, 8.697], [1.79, 6.296, 11.652], [0.926, 5.518, 10.509], [6.188, 0.344, 5.677], [8.029, 0.079, 7.523], [1.421, 7.861, 8.26], [0.303, 4.018, 10.774], [2.064, 2.247, 7.448], [4.922, 0.519, 8.03], [5.149, 1.731, 11.713], [10.311, 8.581, 6.438], [8.949, 4.845, 6.189], [3.718, 6.763, 8.896], [1.069, 6.571, 13.034], [9.723, 2.593, 14.826], [8.479, 4.552, 9.017], [4.073, 0.288, 9.391], [1.906, 10.106, 6.892], [2.13, 1.106, 6.315], [7.972, 1.22, 11.226], [5.07, 1.144, 6.53], [5.334, 5.141, 7.548], [4.079, 1.447, 14.538], [7.634, 10.197, 11.65], [3.113, 1.55, 9.594], [7.799, 5.902, 9.567], [7.746, 10.481, 5.917], [3.649, 1.097, 5.732], [9.071, 6.394, 5.684], [5.124, 5.026, 10.206], [4.172, 3.018, 11.597], [9.815, 1.931, 7.416], [0.899, 1.515, 5.316], [5.147, 1.27, 13.273], [9.45, 4.824, 7.746], [9.256, 0.728, 8.355], [8.181, 7.773, 7.844], [7.981, 8.925, 5.477], [3.172, 5.416, 11.993], [6.606, 2.103, 11.112], [8.751, 1.072, 5.2], [1.409, 0.353, 14.412], [6.641, 8.167, 10.199], [1.053, 3.012, 9.767], [1.79, 6.338, 21.209], [7.101, 9.143, 24.371], [5.332, 7.457, 19.286], [8.851, 6.558, 23.272], [5.349, 1.307, 23.269], [3.383, 5.246, 20.625], [5.349, 6.556, 23.273], [7.0, 6.346, 19.089], [7.311, 5.226, 20.643], [7.014, 0.77, 19.188], [8.659, 2.338, 19.476], [3.448, 1.045, 19.232], [1.848, 10.438, 24.74], [8.971, 3.907, 20.764], [0.104, 5.15, 22.793], [3.945, 3.662, 19.287], [0.1, 9.145, 24.372], [1.849, 6.557, 23.276], [0.097, 10.399, 22.788], [0.389, 0.775, 18.951], [1.764, 3.878, 20.69], [3.598, 10.394, 22.785], [0.1, 3.893, 24.374], [7.101, 2.42, 22.982], [1.848, 2.743, 24.797], [6.053, 7.945, 17.209], [10.442, 2.427, 16.788], [8.694, 1.942, 17.46], [8.945, 6.353, 21.174], [8.851, 7.994, 24.799], [6.834, 3.4, 19.72], [5.349, 10.435, 24.742], [7.286, 10.042, 20.759], [0.101, 7.676, 22.982], [1.742, 1.128, 21.184], [5.326, 6.047, 21.092], [8.848, 10.436, 24.746], [1.786, 2.289, 19.454], [8.851, 1.308, 23.271], [3.6, 9.143, 24.37], [0.205, 10.148, 20.63], [1.85, 7.997, 24.8], [5.286, 0.999, 21.162], [5.344, 5.133, 16.621], [7.102, 10.393, 22.786], [3.599, 7.669, 22.984], [5.653, 8.828, 20.807], [8.958, 9.154, 20.305], [4.024, 2.938, 15.166], [5.33, 2.081, 19.426], [0.099, 2.427, 22.979], [3.949, 3.643, 17.09], [2.582, 5.413, 16.627], [7.101, 7.67, 22.982], [8.847, 5.185, 24.743], [3.673, 10.02, 20.565], [8.874, 1.114, 21.103], [4.265, 9.145, 18.833], [5.35, 2.743, 24.796], [3.596, 5.142, 22.79], [0.094, 5.119, 20.685], [5.079, 7.26, 14.683], [7.097, 5.144, 22.788], [3.599, 2.42, 22.982], [5.348, 5.184, 24.746], [3.598, 3.892, 24.373], [8.851, 2.744, 24.799], [1.847, 1.309, 23.268], [3.676, 6.422, 19.073], [5.35, 7.994, 24.796], [7.1, 3.891, 24.371], [1.85, 5.186, 24.753], [1.875, 9.145, 20.308], [7.72, 6.374, 15.34], [1.89, 9.333, 14.447], [4.333, 0.176, 15.456], [2.388, 9.536, 17.277], [0.935, 0.835, 15.899], [0.915, 5.846, 17.115], [0.141, 0.488, 13.399], [6.087, 6.635, 15.973], [2.078, 2.818, 17.389], [10.448, 3.277, 18.834], [9.842, 8.307, 14.181], [1.816, 4.084, 14.092], [5.272, 2.233, 17.445], [3.998, 8.877, 13.063], [0.561, 7.423, 16.432], [0.527, 6.006, 18.838], [8.131, 4.853, 12.963], [6.752, 0.193, 16.587], [10.446, 4.578, 16.298]]}, "structure_after_r2SCAN": {"cell_angstrom": [10.5, 10.5, 30.0], "elements": "Si O Si Si Si O O O O Si O O Si O O O O O Si O O Si O O Si Si O Si O Si O O O O Si O O Si O Si O O O Si Si O Si Si Si O Si O O O Si O O O O O O O O Si O O O O O Si O O O Hf Hf Hf Hf Hf Hf O Hf O Hf O O O O O Hf Hf O O O O Hf O O O Hf O O O O O Hf O O O O Hf Hf Hf Hf O O O O O O O O Hf O Hf O O O Hf O O O O Hf O O O O Hf O Hf O O Hf O O O O O Ba O W O W O O Ba Ba O Ba O O Ba Ba O", "tags": "11110110001110111110001100100110001001000111100100111100011001000011011112122121111121212221122221111212121121221211221111211221112211222222122211111111111111111111", "positions_angstrom": [[9.865, 0.968, 13.973], [9.231, 1.591, 12.568], [7.961, 8.548, 11.454], [2.681, 7.905, 9.346], [8.864, 7.868, 6.359], [0.375, 3.705, 12.314], [2.309, 7.614, 10.907], [5.533, 2.681, 6.696], [7.373, 4.471, 6.056], [2.384, 2.802, 8.912], [2.979, 1.113, 14.112], [9.25, 3.936, 10.31], [4.698, 4.654, 11.69], [10.433, 10.126, 8.587], [5.041, 0.453, 10.767], [8.834, 1.201, 9.839], [9.156, 8.096, 10.375], [3.377, 9.382, 9.39], [7.99, 7.466, 9.396], [9.747, 3.645, 5.407], [7.304, 3.575, 8.5], [9.928, 2.061, 5.787], [5.726, 5.216, 12.733], [8.876, -0.052, 14.695], [4.35, 5.27, 8.816], [6.373, 3.944, 7.207], [7.972, 7.703, 12.783], [0.784, 9.171, 7.575], [3.167, 4.187, 8.697], [1.811, 6.221, 11.635], [0.915, 5.49, 10.475], [6.188, 0.344, 5.677], [8.029, 0.079, 7.523], [1.421, 7.861, 8.26], [0.332, 3.99, 10.779], [2.064, 2.247, 7.448], [4.922, 0.519, 8.03], [5.438, 1.678, 11.792], [10.311, 8.581, 6.438], [8.949, 4.845, 6.189], [3.718, 6.763, 8.896], [1.1, 6.405, 13.03], [10.494, 2.146, 14.907], [8.5, 4.523, 9.024], [4.122, 0.321, 9.423], [1.906, 10.106, 6.892], [2.13, 1.106, 6.315], [8.27, 1.138, 11.361], [5.07, 1.144, 6.53], [5.334, 5.141, 7.548], [4.549, 1.168, 14.66], [7.805, 10.128, 11.682], [3.154, 1.586, 9.635], [7.841, 5.879, 9.584], [7.746, 10.481, 5.917], [3.649, 1.097, 5.732], [9.071, 6.394, 5.684], [5.168, 4.962, 10.162], [4.492, 3.0, 11.787], [9.815, 1.931, 7.416], [0.899, 1.515, 5.316], [5.414, 0.992, 13.256], [9.45, 4.824, 7.746], [9.256, 0.728, 8.355], [8.181, 7.773, 7.844], [7.981, 8.925, 5.477], [3.176, 5.279, 11.887], [6.963, 2.128, 11.44], [8.751, 1.072, 5.2], [1.942, -0.1, 14.514], [6.782, 8.133, 10.3], [1.051, 2.978, 9.76], [2.667, 6.049, 21.411], [7.953, 8.849, 24.592], [6.171, 7.112, 19.539], [9.703, 6.265, 23.493], [6.201, 1.013, 23.491], [4.201, 4.892, 20.812], [6.201, 6.262, 23.494], [7.857, 6.022, 19.303], [8.158, 4.909, 20.848], [7.8, 0.454, 19.371], [9.422, 2.028, 19.616], [4.288, 0.672, 19.462], [2.7, 10.144, 24.962], [9.866, 3.681, 20.737], [0.956, 4.856, 23.014], [4.665, 3.281, 19.443], [0.952, 8.852, 24.593], [2.701, 6.263, 23.498], [0.949, 10.106, 23.009], [1.358, 0.25, 19.082], [2.497, 3.62, 20.751], [4.45, 10.101, 23.007], [0.952, 3.599, 24.595], [7.953, 2.126, 23.203], [2.7, 2.45, 25.018], [6.88, 7.585, 17.462], [11.187, 1.894, 16.924], [9.418, 1.517, 17.6], [9.758, 6.079, 21.415], [9.703, 7.7, 25.02], [7.605, 3.092, 19.953], [6.201, 10.142, 24.963], [8.142, 9.773, 20.976], [0.953, 7.382, 23.203], [2.503, 0.895, 21.385], [6.16, 5.732, 21.301], [9.7, 10.142, 24.967], [2.596, 1.934, 19.609], [9.703, 1.014, 23.492], [4.452, 8.849, 24.591], [1.092, 9.834, 20.854], [2.702, 7.703, 25.021], [6.139, 0.714, 21.374], [6.066, 4.77, 16.83], [7.954, 10.099, 23.007], [4.451, 7.375, 23.205], [6.523, 8.528, 21.023], [9.813, 8.861, 20.599], [4.66, 2.672, 15.245], [6.115, 1.762, 19.603], [0.952, 2.134, 23.2], [4.637, 3.235, 17.201], [3.276, 4.993, 16.904], [7.953, 7.376, 23.204], [9.699, 4.892, 24.964], [4.576, 9.675, 20.797], [9.704, 0.864, 21.272], [5.079, 8.768, 19.048], [6.202, 2.45, 25.017], [4.448, 4.849, 23.011], [0.935, 4.968, 20.935], [5.444, 7.023, 15.154], [7.95, 4.85, 23.009], [4.451, 2.126, 23.204], [6.2, 4.891, 24.967], [4.451, 3.598, 24.594], [9.704, 2.45, 25.02], [2.699, 1.015, 23.489], [4.534, 6.052, 19.28], [6.202, 7.701, 25.018], [7.952, 3.598, 24.592], [2.702, 4.893, 24.974], [2.768, 8.818, 20.693], [8.183, 6.134, 15.28], [2.571, 8.951, 14.377], [4.928, -0.091, 15.551], [3.165, 9.221, 17.491], [1.412, 0.152, 16.046], [1.582, 5.416, 17.264], [0.666, 0.042, 13.487], [6.669, 6.331, 16.199], [2.875, 2.245, 17.468], [11.262, 2.704, 18.879], [10.243, 8.029, 14.419], [2.098, 3.76, 14.027], [6.027, 1.902, 17.605], [4.753, 8.444, 13.19], [1.245, 6.935, 16.454], [1.2, 5.67, 18.985], [8.22, 4.974, 12.817], [7.392, -0.111, 16.748], [11.175, 4.092, 16.465]]}, "run_times": ["melt and quench of 2 cells with the learned potential PET-MAD, 64 runs (164 atoms): 1,806 to 5,911 s each on 4 vCPUs (AMD EPYC, Intel Xeon).", "r²SCAN relaxation, 127 runs (164 atoms): 127 to 850 s each on 16 vCPUs (AMD EPYC, Intel Xeon).", "HSE06 single point, 4 runs (164 atoms): 457 to 719 s each on 16 vCPUs (AMD EPYC)."]}